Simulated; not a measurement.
{"formula": "Ba2YBiO6", "space_group": "Fm-3m", "property": "surface energy and band edges", "of": {"face": "(1 1 1)", "termination": "half a plane of Bi, with BaO3 at 1.22 Å beneath it as cut"}, "method": {"name": "r²SCAN on a slab, with HSE06 for the band edges that are marked so", "program": "dft", "known_error": "In our tests on ten faces, ionisation energies were on average 0.4 eV off in HSE06 and 0.8 in r²SCAN, and up to 1.1 and 1.7 too low (MgO), and seven faces' affinities 0.3 and 0.4 eV off on average, and up to 0.9 and 1.2; the surface energy is untested."}, "notes": ["The band edges given are the crystal's own.", "The surface stress is rough: in our test on one face of a metal, it went from 0.8 to 1.9 N/m with the mesh and the thickness.", "The cut leaves half of one plane on each side, and a face that ends in a whole plane can have very different values.", "The cut breaks 18.7 Ba–O (3.04 Å) and 9.4 Bi–O (2.09 Å) bonds per nm², for the two new faces together.", "The slab is bare and stoichiometric. A learned potential (PET-OMat) chose its cut and starting positions, from which r²SCAN relaxed it, with its middle held. A reconstruction may have been missed.", "The remaining notes are on the crystal's structure and ground state.", "A real form can lie above another if it is made at high pressure or temperature. DFT can also misrank two forms, as r²SCAN puts rutile above anatase, and hcp Co above bcc.", "The gap in r²SCAN is typically 20 to 30% too narrow, by our tests."], "caution": "Some of these results are doubtful; see the notes after them.", "structure": {"cell": {"a": 8.604}, "sites": [["Ba", "8c", 0.25, 0.25, 0.25], ["Y", "4a", 0, 0, 0], ["Bi", "4b", 0.5, 0.5, 0.5], ["O", "24e", 0.2571, 0, 0]], "relaxed_in": "r²SCAN", "starting_structure": "a measured one from the Crystallography Open Database", "slab": {"atoms": 100, "thickness_A": 24.8, "surface_cell": {"a": 6.08, "b": 10.54, "gamma": 90.0}}}, "values": {"surface_energy_J_per_m2": 1.67, "ionisation_energy_eV": 4.86, "electron_affinity_eV": 2.04, "ionisation_energy_hse06_eV": 5.36, "electron_affinity_hse06_eV": 1.5, "work_function_eV": 4.67, "gap_at_face_eV": 0.0, "tensile_surface_stress_averaged_over_directions_N_per_m": 0.5, "outer_atoms_move_out_from_slab_middle_A": {"Bi": -0.05}}, "ground_state": {"method": "r²SCAN", "program": "dft", "energy_above_hull_meV_per_atom": 7, "magnetic_order": "none"}, "notes_on_the_results": {"notes": ["The face has states of its own at the Fermi level. Moments or a larger reconstruction could open a gap and lower the energy.", "HSE06 was run on a mesh that is coarse for a slab with no gap, so its band edges are less sure.", "The values leave out spin–orbit coupling, which takes the crystal's gap from 2.81 to 2.85 eV, and can move both band edges.", "Another cut of this face, which the learned potential puts about as low or lower, wasn't calculated to the end or failed a check.", "The remaining notes are on the crystal's structure and ground state.", "The crystal lies 7 meV per atom above another structure of this formula, one built by analogy with a form of Ba₂TbBiO₆, in space group C2/m."]}, "run_times": {"this_property": ["The learned potential PET-OMat, first guess at the structure, which DFT may not use (10 atoms): 9 s on 4 vCPUs (AMD EPYC).", "The learned potential PET-OMat, screening and relaxations of candidate slabs, 3 runs (at most 128 atoms): from 84 s (1 face) to 4.2 min (8 faces) on 16 vCPUs (Intel Xeon), summing to 8.0 min.", "r²SCAN single point, 12 runs: from 17 s (40 atoms, 12 k-points, cell with vacuum) to 3.2 min (100 atoms, 54 k-points, cell with vacuum) on 16 vCPUs (AMD EPYC), summing to 9.7 min.", "r²SCAN single point, 9 runs: from 8 s (10 atoms, 80 k-points) to 57 s (10 atoms, 1,134 k-points) on 4 vCPUs (AMD EPYC), summing to 3.4 min.", "r²SCAN relaxation in a fixed cell, 9 runs (cell with vacuum): from 17 s (30 atoms, 9 k-points, 7 steps) to 5.4 min (100 atoms, 24 k-points, 8 steps) on 16 vCPUs (AMD EPYC), summing to 11 min.", "r²SCAN single point with band energies, 3 runs (cell with vacuum): from 41 s (50 atoms, 25 k-points, bands at 10 k-points) to 96 s (100 atoms, 8 k-points, bands at 14 k-points) on 16 vCPUs (AMD EPYC), summing to 3.1 min.", "r²SCAN single point with band energies (10 atoms, 4×4×4 k-mesh, bands at 1 k-point): 6 s on 4 vCPUs (AMD EPYC).", "HSE06 single point (10 atoms, 4×4×4 k-mesh): 13 s on 16 vCPUs (AMD EPYC).", "HSE06 single point, 3 runs (cell with vacuum): from 3.5 min (30 atoms, 9 k-points) to 4.1 h (60 atoms, 8 k-points) on 16 vCPUs (AMD EPYC), summing to 4.3 h.", "Together these used 78 vCPU-hours.", "These runs were for 5 cuts of its faces together."]}}